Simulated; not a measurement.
{"formula": "ZnSnP2", "space_group": "I-42d", "property": "relaxed structure and ground state", "method": {"name": "rVV10", "program": "VASP 6.6.1", "in_general": "The crystal is relaxed with density functional theory in VASP, a plane-wave PAW code, using rVV10, a nonlocal van der Waals functional, with spin. DFT starts from a learned potential's guess (PET-MAD or PET-OMat) where that lies near the starting structure, and from the starting structure too where the guess goes far. A few collinear magnetic orders are tried wherever a moment survives, and the relaxation keeps the starting symmetry unless such an order lowers it. All this is at 0 K, for perfectly ordered crystals, without zero-point energy, spin–orbit coupling or a Hubbard U. VASP gives the energies, forces and stresses, and our own optimiser moves the atoms and the cell, with the stress corrected for the finite cutoff."}, "values": {"volume_Å3_per_atom": 23.52, "density_g_per_cm3": 4.34, "formation_energy_eV_per_atom": -0.213, "band_gap_eV": 0.48, "least_direct_gap_eV": 0.48, "magnetic_order": "none"}, "structure": {"cell": {"a": 5.724, "c": 11.486}, "sites": [["Zn", "4a", 0, 0, 0], ["Sn", "4b", 0, 0, 0.5], ["P", "8d", 0.2269, 0.25, 0.125]], "relaxed_in": "rVV10", "starting_structure": "a calculated one from the Materials Project", "before_relaxation": {"space_group": "I-42d", "cell": {"a": 5.648, "c": 11.324}, "sites": [["Zn", "4a", 0, 0, 0], ["Sn", "4b", 0, 0, 0.5], ["P", "8d", 0.2286, 0.25, 0.125]]}}, "notes_on_the_results": {"notes": ["Relaxed ZnSnP₂: space group I-42d, 8 atoms in the primitive cell, 23.52 Å³ per atom, 4.34 g/cm³", "Neighbours: Zn has 4 P at 2.41 Å [ZnP₄ tetrahedron]. Sn has 4 P at 2.56 Å [SnP₄ tetrahedron]. P has 2 Zn at 2.41 Å and 2 Sn at 2.56 Å.", "Formation energy: −0.213 eV per atom, from hcp Zn (space group P6_3/mmc), grey Sn (space group Fd-3m) and black P (space group Cmce; measured enthalpies start from red P or else from white P, which lies higher).", "Magnetism: no moments survive from a start with parallel spins.", "Band gap (rVV10): 0.48 eV, direct, at Γ."]}, "run_times": {"this_calculation": ["VASP, rVV10 single point, 3 runs (8 atoms): from 30 s (147 k-points) to 44 s (128 k-points) on 16 vCPUs (AMD EPYC), summing to 1.9 min.", "The learned potential PET-OMat, finite-difference Hessian to precondition DFT's relaxation (8 atoms): 11 s on 4 vCPUs (AMD EPYC).", "VASP, rVV10 relaxation (8 atoms, 75 k-points, 3 steps): 1.7 min on 16 vCPUs (AMD EPYC).", "VASP, rVV10 single point with band energies (8 atoms, 147 k-points, bands at 73 k-points): 2.1 min on 16 vCPUs (AMD EPYC).", "Together these used 92 vCPU-minutes."]}}